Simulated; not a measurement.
{"formula": "BaSrO2", "space_group": "P4/mmm", "property": "dielectric response", "method": {"name": "r²SCAN perturbation theory, at 0 K", "program": "dft", "known_error": "In our tests against measurements, in r²SCAN, electronic permittivities of main-group and closed-shell compounds were typically 4% too high (65 crystals)."}, "notes": ["The indices and the reflectance, at normal incidence, hold well below the gap and above the vibrations, and the polarisability is by Clausius and Mossotti's relation. A single permittivity is a mean over directions, and the single index and the reflectance follow from the mean electronic permittivity. The principal indices are listed lowest first, and the birefringence is their spread.", "Tensors have x along a and y in the plane of a and b, and a Born tensor is that of the atom at its site's listed position, with a row for each direction of the field. An element's sites are numbered in the structure's order.", "The listed frequencies are harmonic, at Γ and transverse, with each degenerate set given once, and a negative one is imaginary. Stability away from Γ wasn't calculated.", "The remaining notes are on the crystal's structure and ground state.", "The gap in r²SCAN is typically 20 to 30% too narrow, by our tests."], "caution": "Some of these results are doubtful; see the notes after them.", "values": {"static_permittivity": null, "electronic_permittivity": 3.71, "ionic_permittivity": null, "refractive_index": 1.93, "principal_refractive_indices": [1.927, 1.928, 1.928], "birefringence": 0.001, "reflectance_below_the_gap": 0.1, "electronic_polarisability_Å3_per_formula_unit": 8.79, "static_permittivity_tensor": null, "electronic_permittivity_tensor": [[3.72, 0, 0], [0, 3.72, 0], [0, 0, 3.71]], "born_charges_e": [{"site": "Ba", "mean": 2.7, "tensor": [[2.72, 0, 0], [0, 2.72, 0], [0, 0, 2.64]]}, {"site": "Sr", "mean": 2.43, "tensor": [[2.41, 0, 0], [0, 2.41, 0], [0, 0, 2.47]]}, {"site": "O1", "mean": -2.5, "tensor": [[-2.33, 0, 0], [0, -2.33, 0], [0, 0, -2.84]]}, {"site": "O2", "mean": -2.63, "tensor": [[-2.8, 0, 0], [0, -2.8, 0], [0, 0, -2.27]]}], "infrared_active_frequencies_cm-1": [-27, 78, 102, 166, 220, 286], "permittivity_that_each_adds": null, "other_optical_frequencies_cm-1": [], "highest_polar_longitudinal_frequency_cm-1": 450}, "structure": {"cell": {"a": 3.8, "c": 5.368}, "sites": [["Ba", "1a", 0, 0, 0], ["Sr", "1d", 0.5, 0.5, 0.5], ["O", "1b", 0, 0, 0.5], ["O", "1c", 0.5, 0.5, 0]], "relaxed_in": "r²SCAN", "starting_structure": "a calculated one from the Materials Project"}, "ground_state": {"method": "r²SCAN", "program": "dft", "energy_above_hull_meV_per_atom": 52, "magnetic_order": "none"}, "notes_on_the_results": {"notes": ["The static permittivity is too unsure to count as a result. A polar vibration, at 27i cm⁻¹, is too near zero to tell whether the crystal would distort, since for such a vibration a real frequency under 36 cm⁻¹ can't be told from an imaginary one. From the electrons and the real vibrations alone, the static permittivity would be 60.1 in the plane of a and b and 8.06 along c, with a mean of 42.8. That leaves out a polar vibration that came out imaginary or at zero, so a real crystal's value may be far higher for a field along that vibration's dipole.", "The lowest optical vibration's kinetic energy is 81% O and 19% Sr, and the highest one's 95% O.", "By site, the lowest vibration's kinetic energy is 79% O2 and 19% Sr.", "The structure's symmetry forbids piezoelectricity.", "The remaining notes are on the crystal's structure and ground state.", "Another structure of this formula, one from the Materials Project in space group R-3m, lies 29 meV per atom below the crystal."]}, "run_times": {"this_property": ["r²SCAN DFPT Γ-point phonons, permittivity and Born charges with their ground state (4 atoms, 245 k-points, further k-points of its own for the field's response): 24 s on 4 vCPUs (AMD EPYC)."]}}